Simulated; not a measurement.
{"formula": "Fe2Cr3O12", "space_group": "P2_1/c", "property": "magnetic ground state among collinear orders", "method": {"name": "r²SCAN+U (U = 2.5 eV on Fe and 1 eV on Cr)", "program": "dft", "known_error": "On oxides and halides with a U in our tests, it told rightly whether a magnet has a net moment or is an antiferromagnet in 158 of 184, missed measured ordered moments by 0.3 μB on average, and gave an order to 10 of 11 that really have none. Its competing phases and elements may have used any of our builds. Put on one zero, their energies agreed within 0.13 meV per atom in nine of ten, but about one magnetic run in fifty ended in another state."}, "notes": ["The moments are spins alone, and a site's is that within a sphere whose radius is about 0.4 of its atom's shortest bond.", "A label such as Fe1 counts that element's sites, in the structure's order.", "In our tests on oxides, the gap in r²SCAN with a U missed measured ones by 0.5 eV on average, and was about as often too wide as too narrow."], "caution": "Some of these results are doubtful; see the notes after them.", "structure": {"cell": {"a": 8.81, "b": 9.024, "c": 15.016, "beta": 125.14}, "sites": [["Fe", "4e", 0.1286, 0.0347, 0.3795], ["Fe", "4e", 0.3705, 0.0316, 0.1179], ["Cr", "4e", 0.0377, 0.6171, 0.6434], ["Cr", "4e", 0.2512, 0.121, 0.6481], ["Cr", "4e", 0.4589, 0.7493, 0.9902], ["O", "4e", 0.0297, 0.7154, 0.1824], ["O", "4e", 0.0978, 0.0018, 0.2407], ["O", "4e", 0.1003, 0.0802, 0.6746], ["O", "4e", 0.1653, 0.0786, 0.5219], ["O", "4e", 0.1895, 0.6093, 0.613], ["O", "4e", 0.1702, 0.0762, 0.963], ["O", "4e", 0.2664, 0.6556, 0.9375], ["O", "4e", 0.2919, 0.2, 0.1669], ["O", "4e", 0.3627, 0.1392, 0.4353], ["O", "4e", 0.4427, 0.0258, 0.7297], ["O", "4e", 0.4664, 0.6798, 0.3922], ["O", "4e", 0.4684, 0.6191, 0.5683]], "relaxed_in": "r²SCAN+U (U = 2.5 eV on Fe and 1 eV on Cr)", "starting_structure": "a calculated one from the Materials Project"}, "values": {"magnetic_order": "antiferromagnetic", "kind_of_order_is_decided_in_this_method": true, "net_moment_μB_per_formula_unit": 0.0, "site_moments_μB": {"Fe1": [3.97, -3.97], "Fe2": [3.98, -3.98], "O1": [0.04, -0.04], "O2": [0.06, -0.06], "O3": [0.06, -0.06], "O4": [0.04, -0.04], "O5": [0.04, -0.04], "O6": [0.06, -0.06], "O7": [0.05, -0.05], "O8": [0.05, -0.05], "O9": [0.05, -0.05], "O10": [0.05, -0.05], "O11": [0.06, -0.06], "O12": [0.04, -0.04]}, "list_of_orders": [{"order": "the ground state's order (spins opposed in none of the Fe1–Fe2 pairs at 4.89 Å and all of the Fe2–Fe2 pairs at 5.23 Å)", "energy_meV_per_magnetic_atom": -8.5}, {"order": "spins opposed in all of the Fe1–Fe2 pairs at 4.89 Å and none of the Fe2–Fe2 pairs at 5.23 Å", "energy_meV_per_magnetic_atom": -8.4}, {"order": "spins opposed in 1/4 of the Fe1–Fe2 pairs at 4.89 Å and half of the Fe2–Fe2 pairs at 5.23 Å", "energy_meV_per_magnetic_atom": -7.6}, {"order": "parallel spins", "energy_meV_per_magnetic_atom": 0}]}, "ground_state": {"method": "r²SCAN+U", "program": "dft", "energy_above_hull_meV_per_atom": 0}, "notes_on_the_results": {"notes": ["By their coarse meshes of k-points, the list's energies can be several meV off.", "Spins are parallel out to 4.89 Å, and opposed in all of the Fe2–Fe2 pairs at 5.23 Å and in all of the Fe1–Fe1 pairs at 5.30 Å. The spins form (100) layers 1.9 Å apart, two up and two down.", "This is the lowest state found from 54 collinear starts. The list's distances and energies, per Fe, are from rougher runs with fewer k-points, on the structure relaxed from parallel spins. With the full k-points, and relaxed only where that promised a gain, this state lies 8.4 meV per Fe below parallel spins. Relaxing this order promised next to no gain, so its structure is the one to which the parallel start relaxed. The list leaves out further states, from −7.5 up."]}}